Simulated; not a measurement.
{"material": "amorphous SiO₂/largely crystalline HfO₂ with an oxide layer of In, at 10.9×10¹⁴ cations/cm²", "family": "thinner and thicker dipole layers between amorphous silica and largely crystalline hafnia", "design": {"dopant": "In", "codopant": null, "share": 50, "cations": 12}, "added_cations_1e14_per_cm2": {"In": 10.88}, "method": "Learned potentials made this structure. NEP89 quenched the two films, and PET-MAD relaxed them, and then, with every mass set to 25 u, melted the middle of the stack at 5000 K, held it at 3200 K for 4.5 ps, cooled it to 1400 K in 9 ps and then to 100 K, and relaxed it. r²SCAN at 500 eV (PAW, Γ point, dipole correction) then relaxed it for up to 12 steps, towards 0.12 eV/Å. Atoms tagged 0 stayed where the potentials put them, and those tagged 2 moved as one body. The undoped stacks' and crystalline oxides' values were calculated beforehand in the DFT code, with the same PAW files. A threshold shift is the vacuum step of a blank, which is the same stack with a layer of HfO₂, less this stack's. The blank's layer has as many cations as this one. What HSE06 adds to the blank is taken from a blank with eight. No cell was tested for whether bonds still join the silica to the hafnia.", "check_against_measurements": "At this dose the method failed its check. With La, Al and Y, mean shifts from the blank were 0.37 V off, where predicting no shift gives 0.29, though the three came out in the measured order. From the stack with no layer, which wasn't the check's zero, they were 0.20 V off. The measured values were interpolated or scaled from other doses, and the other elements and quantities are unchecked at this one. No measured shift was compared for In.", "limits": "There is no silicon channel, gate metal or fixed charge, and the layer was put at the interface by hand. The potentials have no explicit long-range electrostatics. PET-MAD's energies favour large dipoles more than r²SCAN's do, so it probably exaggerates differences between layers. The slab's free faces can set its gap. The melt's height is fixed by an assumed volume for each oxide, which the added thickness mostly repeats.", "note": "This is one small glass. Its step scatters from glass to glass by 0.6 to 1.2 V, depending on the layer, so only the mean of many is a prediction. A state's shares are as the DFT code divides it among the atoms, and another division would give other shares.", "zero_of_the_shifts": "The blank only adds HfO₂ to HfO₂, which should shift nothing, yet its vacuum step lies 0.41 ± 0.05 V from that of the stack with no layer, for an unknown cause. So the zero of these shifts is unsure by about that much, and those from the blank were mostly more negative than the measured ones. This layer's mean shift is negative from the blank and positive from the stack with no layer, so the calculation doesn't show which way it moves a threshold.", "threshold_shift_of_all_cells_V": {"mean": -0.212, "standard_error": 0.07, "cells": 126, "mean_from_the_stack_with_no_layer": 0.197}, "r2SCAN": {"vacuum_step_hafnia_less_silica_eV": -2.923, "slab_gap_eV": 2.253, "highest_filled_state_shares": {"O": 0.96, "Si": 0.02, "Hf": 0.0, "In": 0.02}, "lowest_empty_state_shares": {"O": 0.55, "Si": 0.02, "Hf": 0.04, "In": 0.39}, "threshold_shift_V": 1.119, "largest_force_left_eV_per_angstrom": 0.06, "dopants": {"In": {"effective_coordination_number": 4.94, "oxygen_bond_angstrom": 2.138, "share_of_its_oxygens_on_Si": 0.44, "share_of_its_oxygens_on_Hf": 0.51}}, "Si_O_Si_bridges": 39, "oxygens_on_one_Si": 18, "O_O_bonds": 0}, "structure_from_the_learned_potentials": {"cell_angstrom": [10.5, 10.5, 30.0], "elements": "O O Si O O O O Si O O O Si O O O Si O Si Si O O O O O O O Si O Si Si O O O Si O O Si O Si O Si O O O O Si O O Si O Si O O O O Si O O Si O O Si Si O O Si Si O Si Si O O O O Hf O O O O O O O O O Hf Hf O Hf Hf O O Hf O Hf O O O Hf O Hf Hf O O O O O O Hf Hf O O O Hf Hf O O Hf O Hf O O Hf O O O Hf O O O O Hf Hf O Hf O O O Hf O O O O Hf Hf O In O O In O O O In In O In In O In O O In In O O O O O O In In In O O", "tags": "100010011000011001001011001001101010111110011001111100111000010011110011221211122212221211122112112121212221221112121211222212211112221121112121111111111111111111111111111111", "positions_angstrom": [[6.402, 9.011, 9.756], [10.329, 9.98, 5.332], [3.38, 1.358, 6.035], [6.757, 5.049, 8.229], [0.441, 9.231, 9.985], [6.169, 8.656, 5.532], [4.841, 9.188, 7.714], [3.505, 0.608, 11.35], [7.283, 4.382, 12.398], [3.032, 5.545, 5.107], [8.821, 7.913, 5.408], [7.364, 7.682, 6.075], [7.902, 3.769, 6.26], [8.728, 7.873, 10.286], [3.422, 1.874, 10.31], [0.332, 0.782, 6.15], [10.494, 8.426, 7.44], [4.314, 2.037, 8.979], [10.331, 9.633, 8.529], [9.469, 2.91, 8.256], [9.308, 4.147, 10.623], [4.723, 3.605, 8.856], [5.611, 5.402, 10.634], [5.527, 0.932, 9.041], [10.488, 4.592, 6.552], [1.016, 7.548, 5.141], [10.32, 3.431, 9.552], [3.54, 8.05, 5.769], [9.413, 3.357, 6.695], [6.095, 5.529, 12.182], [0.215, 7.33, 12.036], [0.295, 0.471, 7.754], [0.505, 2.187, 10.256], [10.304, 8.426, 5.81], [4.529, 0.894, 12.573], [1.853, 0.997, 5.715], [9.996, 8.497, 11.176], [0.958, 5.483, 15.27], [4.642, 4.268, 14.573], [8.374, 2.11, 12.13], [2.901, 8.371, 16.098], [9.912, 2.078, 5.828], [6.963, 6.157, 5.772], [6.938, 3.198, 10.103], [0.859, 4.582, 9.026], [3.625, 4.202, 5.873], [1.872, 6.428, 7.272], [6.745, 6.957, 12.408], [7.81, 8.578, 9.106], [3.947, 9.846, 10.342], [6.0, 4.353, 9.465], [9.631, 9.747, 12.194], [3.558, 1.579, 7.642], [3.666, 2.724, 5.183], [4.927, 5.203, 13.251], [5.138, 9.85, 9.199], [5.823, 3.194, 14.774], [4.324, 0.111, 5.568], [2.386, 6.914, 5.789], [5.187, 4.408, 6.24], [7.48, 7.823, 7.675], [5.51, 9.546, 15.432], [4.714, 9.126, 6.113], [2.556, 3.998, 7.096], [4.408, 8.338, 15.47], [8.018, 3.427, 11.272], [5.813, 5.945, 16.78], [3.212, 3.522, 14.397], [6.7, 4.818, 6.618], [1.29, 4.928, 7.508], [7.028, 6.499, 15.786], [8.722, 9.871, 8.724], [6.403, 5.691, 24.829], [1.153, 8.445, 23.068], [6.595, 3.488, 19.239], [1.144, 5.718, 22.877], [0.938, 2.088, 19.124], [3.145, 7.05, 20.373], [4.591, 0.436, 15.453], [4.657, 8.447, 23.056], [4.655, 0.472, 22.872], [6.403, 0.441, 24.824], [9.815, 1.953, 21.015], [2.9, 5.693, 24.823], [9.906, 9.565, 23.366], [8.151, 1.728, 24.461], [6.16, 7.127, 20.625], [8.152, 6.977, 24.459], [0.979, 0.736, 20.807], [0.996, 7.441, 19.068], [2.861, 4.634, 21.273], [4.653, 1.73, 24.455], [4.652, 3.196, 23.066], [4.692, 0.598, 20.866], [6.457, 4.594, 21.174], [9.903, 8.13, 24.893], [2.871, 9.619, 17.239], [8.176, 0.689, 20.742], [6.401, 8.133, 24.88], [4.651, 5.704, 20.78], [4.652, 6.982, 24.45], [7.96, 10.031, 19.023], [6.4, 2.882, 24.89], [1.302, 4.831, 19.126], [1.149, 3.193, 23.065], [9.9, 5.688, 24.829], [8.159, 8.442, 23.068], [2.664, 8.695, 19.309], [9.898, 4.312, 23.358], [9.899, 2.88, 24.886], [3.214, 1.903, 17.976], [6.064, 1.918, 17.875], [9.958, 3.441, 19.489], [2.899, 4.313, 23.358], [9.832, 9.956, 21.207], [2.906, 8.132, 24.88], [6.416, 8.492, 19.12], [9.906, 0.44, 24.838], [4.604, 0.693, 17.46], [9.886, 7.047, 21.095], [2.9, 2.882, 24.886], [2.906, 9.565, 23.355], [8.158, 0.466, 22.881], [4.654, 5.717, 22.873], [10.159, 4.544, 21.185], [1.151, 1.729, 24.458], [2.907, 0.441, 24.822], [2.984, 1.696, 20.838], [8.307, 4.729, 19.375], [6.43, 9.809, 21.172], [1.002, 5.904, 17.333], [6.403, 4.314, 23.36], [8.149, 3.189, 23.066], [1.15, 6.979, 24.457], [8.37, 2.183, 18.983], [9.923, 10.268, 16.978], [8.15, 5.716, 22.877], [1.099, 6.09, 20.793], [1.695, 1.684, 15.632], [2.818, 9.681, 21.134], [1.148, 0.47, 22.877], [4.608, 9.874, 19.168], [6.409, 9.565, 23.355], [8.137, 6.192, 20.759], [4.672, 4.295, 19.301], [7.646, 2.652, 14.059], [6.582, 9.417, 14.303], [8.147, 7.525, 19.143], [7.904, 0.826, 17.344], [2.092, 0.547, 12.224], [10.272, 4.016, 17.308], [6.672, 4.693, 17.467], [9.792, 8.638, 18.473], [0.434, 3.316, 15.133], [2.62, 7.114, 17.076], [2.811, 3.297, 19.505], [1.303, 0.805, 17.42], [10.343, 1.602, 13.862], [7.51, 7.639, 14.083], [5.488, 7.07, 17.929], [8.978, 4.07, 14.848], [0.033, 1.098, 11.849], [9.618, 10.313, 14.666], [1.076, 9.996, 19.163], [6.242, 1.858, 20.589], [6.177, 9.681, 16.976], [8.072, 1.079, 15.355], [4.608, 5.302, 15.897], [9.382, 8.248, 14.64], [3.204, 1.469, 14.049], [0.589, 7.17, 14.033], [8.568, 5.162, 16.572], [9.812, 6.834, 17.137], [1.781, 8.588, 14.973]]}, "structure_after_r2SCAN": {"cell_angstrom": [10.5, 10.5, 30.0], "elements": "O O Si O O O O Si O O O Si O O O Si O Si Si O O O O O O O Si O Si Si O O O Si O O Si O Si O Si O O O O Si O O Si O Si O O O O Si O O Si O O Si Si O O Si Si O Si Si O O O O Hf O O O O O O O O O Hf Hf O Hf Hf O O Hf O Hf O O O Hf O Hf Hf O O O O O O Hf Hf O O O Hf Hf O O Hf O Hf O O Hf O O O Hf O O O O Hf Hf O Hf O O O Hf O O O O Hf Hf O In O O In O O O In In O In In O In O O In In O O O O O O In In In O O", "tags": "100010011000011001001011001001101010111110011001111100111000010011110011221211122212221211122112112121212221221112121211222212211112221121112121111111111111111111111111111111", "positions_angstrom": [[6.428, 9.007, 9.764], [10.329, 9.98, 5.332], [3.38, 1.358, 6.035], [6.757, 5.049, 8.229], [0.462, 9.24, 9.978], [6.169, 8.656, 5.532], [4.841, 9.188, 7.714], [3.553, 0.519, 11.262], [7.317, 4.228, 12.366], [3.032, 5.545, 5.107], [8.821, 7.913, 5.408], [7.364, 7.682, 6.075], [7.902, 3.769, 6.26], [8.76, 7.811, 10.229], [3.448, 1.835, 10.295], [0.332, 0.782, 6.15], [10.494, 8.426, 7.44], [4.332, 2.027, 8.962], [10.331, 9.633, 8.529], [9.469, 2.91, 8.256], [9.349, 4.084, 10.637], [4.723, 3.605, 8.856], [5.628, 5.323, 10.63], [5.548, 0.922, 9.033], [10.488, 4.592, 6.552], [1.016, 7.548, 5.141], [10.355, 3.402, 9.534], [3.54, 8.05, 5.769], [9.413, 3.357, 6.695], [6.148, 5.392, 12.153], [0.314, 7.199, 11.864], [0.295, 0.471, 7.754], [0.556, 2.151, 10.219], [10.304, 8.426, 5.81], [4.667, 0.738, 12.42], [1.853, 0.997, 5.715], [10.045, 8.387, 11.098], [1.201, 5.176, 15.045], [4.725, 4.046, 14.472], [8.416, 1.965, 12.017], [3.287, 7.989, 15.813], [9.912, 2.078, 5.828], [6.963, 6.157, 5.772], [6.971, 3.144, 10.038], [0.874, 4.572, 9.029], [3.625, 4.202, 5.873], [1.872, 6.428, 7.272], [6.849, 6.796, 12.381], [7.822, 8.564, 9.093], [3.936, 9.774, 10.247], [6.025, 4.311, 9.438], [9.679, 9.616, 12.161], [3.558, 1.579, 7.642], [3.666, 2.724, 5.183], [4.994, 5.078, 13.233], [5.171, 9.833, 9.171], [5.863, 2.916, 14.594], [4.324, 0.111, 5.568], [2.386, 6.914, 5.789], [5.187, 4.408, 6.24], [7.48, 7.823, 7.675], [5.912, 9.195, 15.222], [4.714, 9.126, 6.113], [2.556, 3.998, 7.096], [4.825, 7.959, 15.249], [8.057, 3.308, 11.206], [5.988, 5.578, 16.713], [3.293, 3.327, 14.269], [6.7, 4.818, 6.618], [1.29, 4.928, 7.508], [7.226, 6.197, 15.801], [8.729, 9.872, 8.754], [6.698, 5.207, 24.534], [1.447, 7.961, 22.773], [6.871, 3.042, 19.001], [1.439, 5.233, 22.582], [1.222, 1.619, 18.841], [3.439, 6.61, 20.108], [4.966, 0.058, 15.198], [4.951, 7.962, 22.761], [4.95, -0.013, 22.576], [6.698, -0.044, 24.529], [10.148, 1.492, 20.756], [3.195, 5.208, 24.528], [10.2, 9.08, 23.071], [8.446, 1.244, 24.166], [6.516, 6.658, 20.495], [8.446, 6.492, 24.163], [1.311, 0.241, 20.502], [1.275, 7.01, 18.85], [3.158, 4.183, 20.99], [4.947, 1.245, 24.16], [4.946, 2.711, 22.771], [4.966, 0.17, 20.583], [6.788, 4.12, 20.872], [10.197, 7.645, 24.598], [3.193, 9.272, 16.903], [8.495, 0.292, 20.497], [6.695, 7.648, 24.585], [4.95, 5.288, 20.477], [4.947, 6.497, 24.155], [8.25, 9.596, 18.846], [6.695, 2.398, 24.595], [1.609, 4.411, 18.852], [1.443, 2.708, 22.77], [10.194, 5.203, 24.534], [8.453, 7.957, 22.773], [2.975, 8.208, 18.939], [10.192, 3.827, 23.063], [10.194, 2.396, 24.591], [3.484, 1.509, 17.658], [6.314, 1.475, 17.735], [10.268, 2.988, 19.201], [3.194, 3.829, 23.063], [10.149, 9.485, 20.899], [3.201, 7.647, 24.584], [6.704, 8.091, 19.045], [10.201, -0.045, 24.542], [4.866, 0.279, 17.202], [10.192, 6.596, 20.849], [3.195, 2.397, 24.59], [3.2, 9.08, 23.059], [8.453, -0.018, 22.585], [4.948, 5.232, 22.578], [10.405, 4.104, 20.888], [1.446, 1.244, 24.162], [3.202, -0.044, 24.527], [3.278, 1.264, 20.551], [8.639, 4.324, 18.989], [6.681, 9.314, 20.898], [1.314, 5.526, 17.064], [6.697, 3.829, 23.065], [8.444, 2.704, 22.771], [1.444, 6.494, 24.162], [8.655, 1.761, 18.766], [10.102, 9.883, 16.746], [8.445, 5.232, 22.581], [1.413, 5.658, 20.52], [1.903, 1.38, 15.392], [3.092, 9.228, 20.839], [1.443, -0.014, 22.581], [4.885, 9.45, 18.903], [6.704, 9.08, 23.06], [8.475, 5.714, 20.482], [4.951, 3.829, 19.068], [7.764, 2.496, 13.976], [7.11, 9.067, 14.198], [8.411, 7.084, 18.905], [8.156, 0.377, 17.157], [2.178, 0.44, 12.166], [10.578, 3.613, 17.065], [6.831, 4.267, 17.284], [10.059, 8.236, 18.263], [0.585, 3.013, 14.934], [2.928, 6.835, 16.925], [3.091, 2.857, 19.197], [1.519, 0.366, 17.082], [10.327, 1.377, 13.784], [7.831, 7.137, 14.04], [5.639, 6.62, 17.938], [9.116, 3.895, 14.749], [0.147, 0.983, 11.768], [9.425, 9.988, 14.323], [1.414, 9.54, 18.822], [6.563, 1.387, 20.4], [6.504, 9.29, 16.788], [8.111, 0.865, 15.214], [4.744, 5.009, 15.842], [9.658, 7.891, 14.508], [3.46, 1.269, 13.96], [0.842, 6.872, 13.799], [8.788, 4.83, 16.579], [10.123, 6.457, 16.952], [2.219, 8.117, 14.653]]}, "run_times": ["melt and quench of 2 cells with the learned potential PET-MAD, 64 runs (174 atoms): 3,226 to 5,689 s each on 4 vCPUs (AMD EPYC, Intel Xeon).", "r²SCAN relaxation, 127 runs (174 atoms): 132 to 1,174 s each on 16 vCPUs (AMD EPYC, Intel Xeon).", "HSE06 single point, 4 runs (174 atoms): 539 to 1,012 s each on 16 vCPUs (AMD EPYC, Intel Xeon)."]}